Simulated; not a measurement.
{"formula": "NiPd2Pt7Sb2", "space_group": "Cmmm", "property": "magnetic ground state among collinear orders", "method": {"name": "r²SCAN", "program": "dft", "known_error": "On metals of V to Ni other than oxides and halides in our tests, it told rightly whether a magnet has a net moment or is an antiferromagnet in 82 of 96, made strong magnets' net moments 14% too large on average, and gave moments to 13 of 22 that have no magnetic order. Its competing phases and elements may have used any of our builds. Put on one zero, their energies agreed within 0.13 meV per atom in nine of ten, but about one magnetic run in fifty ended in another state."}, "notes": ["The moments are spins alone, and a site's is that within a sphere whose radius is about 0.4 of its atom's shortest bond.", "A label such as Pt1 counts that element's sites, in the structure's order.", "The values with spin–orbit coupling rest on a further run, with no atom moved and the spins started along c. All the others leave it out.", "Plain r²SCAN's moments in the antiferromagnetic metals that we tested were about right where the measured ones are large, but 1 to 2 μB too high where those are about 2 μB or less. Plain r²SCAN also gives moments, small or large, to many metals that have no magnetic order."], "caution": "Some of these results are doubtful; see the notes after them.", "values": {"magnetic_order": "antiferromagnetic", "kind_of_order_is_decided_in_this_method": false, "net_moment_μB_per_formula_unit": 0.0, "site_moments_μB": {"Ni": [1.17, -1.17], "Pt1": [0.33, -0.33], "Pt3": [0.15, -0.15]}, "with_spin_orbit": {"sizes_of_spin_moments_μB": {"Ni": 1.11, "Pt": {"from": 0.0, "to": 0.21}}}, "without_it_on_the_same_k_points": {"sizes_of_spin_moments_μB": {"Ni": 1.16, "Pt": {"from": 0.0, "to": 0.31}}}, "list_of_orders": [{"order": "the ground state's order (spins opposed in none of the Ni–Ni pairs at 3.95 Å, none at 5.67 Å and all at 12.45 Å)", "energy_meV_per_magnetic_atom": -0.1}, {"order": "parallel spins", "energy_meV_per_magnetic_atom": 0}, {"order": "spins opposed in half of the Ni–Ni pairs at 3.95 Å, none at 5.67 Å and all at 12.45 Å", "energy_meV_per_magnetic_atom": 1.9}, {"order": "spins opposed in all of the Ni–Ni pairs at 3.95 Å, none at 5.67 Å and half at 12.45 Å", "energy_meV_per_magnetic_atom": 2.6}]}, "structure": {"cell": {"a": 5.523, "b": 5.635, "c": 12.5}, "sites": [["Ni", "2a", 0, 0, 0], ["Pd", "4l", 0, 0.5, 0.3138], ["Pt", "2b", 0.5, 0, 0], ["Pt", "4j", 0, 0.2544, 0.5], ["Pt", "8m", 0.25, 0.25, 0.1514], ["Sb", "4k", 0, 0, 0.3153]], "relaxed_in": "r²SCAN", "starting_structure": "a calculated one from the Alexandria database"}, "ground_state": {"method": "r²SCAN", "program": "dft", "energy_above_hull_meV_per_atom": 83}, "notes_on_the_results": {"notes": ["By their coarse meshes of k-points, the list's energies can be several meV off.", "The magnetic order is undecided, since the lowest states are too close to rank with confidence. One of them has a net moment of 1.9 μB per formula unit, and the values are for another. Spins are parallel out to 12.40 Å, and opposed in all of the Ni–Ni pairs at 12.50 Å and in none at 12.55 Å. The spins form alternating (001) layers, 12.5 Å apart.", "This is the lowest state found from nine collinear starts. The list's distances and energies, per Ni, are from rougher runs with fewer k-points, on the structure relaxed from parallel spins. With the two compared states relaxed and with the full k-points, this state lies 3.7 meV per Ni below parallel spins. The list leaves out further states, from +3.9 up."]}}